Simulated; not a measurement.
{"formula": "Ta4GaGeC2", "space_group": "P-6m2", "property": "relaxed structure and formation energy", "method": {"name": "r²SCAN", "program": "dft", "known_error": "On alloys and other crystals with few anions or none in our tests, it missed measured formation enthalpies by 0.05 eV per atom and volumes by 1.5% on average. Its competing phases and elements may have used any of our builds. Put on one zero, their energies agreed within 0.13 meV per atom in nine of ten, but about one magnetic run in fifty ended in another state."}, "notes": ["A learned potential took the relaxation's first steps, and DFT finished it. No distortion of lower symmetry was looked for, except any that an order of spins or orbitals brings, so the crystal may be unstable against one.", "The values with spin–orbit coupling rest on a further run, with no atom moved. All the others leave it out.", "The hull is built from a list of measured and predicted phases of these elements, in the same method. Most of those were relaxed by a learned potential and then loosely by DFT, which in a few left the potential's cell as it was.", "In our tests the cohesive energies of 22 transition metals missed by 0.4 eV per atom on average, and a compound carries its elements' errors in proportion.", "The states at the Fermi level are averaged over about 0.1 eV.", "A label such as Ta1 counts that element's sites, in the structure's order.", "Our list of phases has no other structure of this formula, so none was compared."], "values": {"formation_energy_eV_per_atom": -0.543, "energy_above_hull_meV_per_atom": 23, "cohesive_energy_eV_per_atom": 7.26, "band_gap_eV": 0.0, "states_at_fermi_level_per_eV_per_atom": 0.34, "unenhanced_sommerfeld_coefficient_mJ_per_K2_per_mol_of_atoms": 0.8, "density_g_per_cm3": 13.04, "volume_Å3_per_atom": 14.16, "magnetic_order": "none", "formation_energy_with_spin_orbit_eV_per_atom": -0.545, "band_gap_with_spin_orbit_eV": 0.0, "states_at_fermi_level_with_spin_orbit_per_eV_per_atom": 0.34, "dimensions_of_bonding": 3, "is_polar": false, "nearest_neighbours_Å": {"Ta–C": 2.19, "Ta–Ge": 2.69, "Ta–Ga": 2.8}, "neighbours": {"Ta1": "3 C at 2.19 Å, 3 Ge at 2.69 Å and 9 Ta (3 at 3.00 and 6 at 3.19 Å)", "Ta2": "3 C at 2.19 Å, 3 Ga at 2.80 Å and 9 Ta (3 at 3.00 and 6 at 3.19 Å)", "Ga": "6 Ta at 2.80 Å and 6 Ga at 3.19 Å [anticuboctahedron]", "Ge": "6 Ta at 2.69 Å [distorted trigonal prism]", "C": "6 Ta at 2.19 Å [CTa₆ octahedron, angles 87 to 94°]"}, "shortest_distances_of_other_pairs_Å": {"Ge–Ge": 3.19}, "lowest_mixture_of_other_formulas": [{"formula": "Ta3GaC2", "space_group": "P6_3/mmc", "share_of_atoms": 0.667, "formation_energy_eV_per_atom": -0.64, "structure_is_by_analogy": true}, {"formula": "Ta10Ge6C", "space_group": "P-31m", "share_of_atoms": 0.236, "formation_energy_eV_per_atom": -0.458, "structure_is_by_analogy": true}, {"formula": "Ta2GaC", "space_group": "P6_3/mmc", "share_of_atoms": 0.056, "formation_energy_eV_per_atom": -0.577, "structure_is_from": "the Materials Project"}, {"formula": "Ge", "share_of_atoms": 0.042}], "energy_above_that_mixture_meV_per_atom": 23}, "structure": {"cell": {"a": 3.187, "c": 12.879}, "sites": [["Ta", "2g", 0, 0, 0.3476], ["Ta", "2h", "1/3", "2/3", 0.1634], ["Ga", "1a", 0, 0, 0], ["Ge", "1d", "1/3", "2/3", 0.5], ["C", "2i", "2/3", "1/3", 0.255]], "relaxed_in": "r²SCAN", "before_relaxation": {"source": "a calculated one from the Open Quantum Materials Database", "space_group": "P-6m2", "cell": {"a": 3.188, "c": 13.088}, "sites": [["Ta", "2g", 0, 0, 0.3456], ["Ta", "2h", "1/3", "2/3", 0.1629], ["Ga", "1a", 0, 0, 0], ["Ge", "1d", "1/3", "2/3", 0.5], ["C", "2i", "2/3", "1/3", 0.2537]]}}, "notes_on_the_results": {"notes": ["Through its 3 C, each Ta shares edges with 3 Ta, and corners with 9 Ta (Ta–C–Ta 93 to 180°). That count leaves out Ga and Ge.", "The formation energy is relative to bcc Ta, α-Ga, diamond Ge and graphite.", "The relaxed crystal is itself among the listed phases, one from OQMD.", "No lower state came from starting with parallel spins."]}, "run_times": {"relaxation_and_ground_state": ["The learned potential PET-MAD, first guess at the structure, which DFT may not use (8 atoms): 13 s on 4 vCPUs (AMD EPYC).", "r²SCAN single point, 5 runs (8 atoms): from 7 s (363 k-points, light settings) to 15 s (1,024 k-points) on 4 vCPUs (AMD EPYC), summing to 52 s.", "r²SCAN relaxation (8 atoms, 432 k-points, 6 steps): 16 s on 4 vCPUs (AMD EPYC).", "r²SCAN relaxation (8 atoms, 1,024 k-points, 5 steps): 10 s on 16 vCPUs (AMD EPYC).", "r²SCAN single point with band energies (8 atoms, 432 k-points, bands at 164 k-points): 23 s on 4 vCPUs (AMD EPYC).", "r²SCAN single point with density of states (8 atoms, 243 k-points, 1,944-point k-mesh for the density of states): 16 s on 4 vCPUs (AMD EPYC).", "r²SCAN+SOC single point with density of states (8 atoms, 243 k-points, 1,944-point k-mesh for the density of states): 17 s on 16 vCPUs (AMD EPYC).", "Together these used 15 vCPU-minutes."]}}